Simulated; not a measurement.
{"formula": "Ca3Ga3TaSi2O14", "space_group": "P321", "property": "relaxed structure and ground state", "method": {"name": "r²SCAN+rVV10", "program": "dft", "spin_orbit_shift_from": {"band gap": "r²SCAN+rVV10+SOC", "formation energy": "r²SCAN+rVV10+SOC"}, "in_general": "The crystal is relaxed with density functional theory in a plane-wave PAW code, using r²SCAN+rVV10, with spin. That is r²SCAN, a meta-GGA functional, with the nonlocal rVV10 term for dispersion forces. DFT starts from a learned potential's guess (PET-MAD or PET-OMat) where that lies near the starting structure, and from the starting structure too where the guess goes far. A few collinear magnetic orders are tried wherever a moment survives, and the relaxation keeps the starting symmetry unless such an order lowers it. All this is at 0 K, for perfectly ordered crystals, without zero-point energy, spin–orbit coupling or a Hubbard U."}, "values": {"volume_Å3_per_atom": 12.17, "density_g_per_cm3": 4.69, "formation_energy_eV_per_atom": -2.955, "cohesive_energy_eV_per_atom": 6.15, "band_gap_eV": 4.77, "least_direct_gap_eV": 4.85, "formation_energy_with_spin_orbit_eV_per_atom": -2.954, "band_gap_with_spin_orbit_eV": 4.75, "magnetic_order": "none"}, "structure": {"cell": {"a": 8.067, "c": 4.968}, "sites": [["Ca", "3e", 0.4245, 0, 0], ["Ga", "3f", 0.7461, 0, 0.5], ["Ta", "1a", 0, 0, 0], ["Si", "2d", "1/3", "2/3", 0.5517], ["O", "2d", "1/3", "2/3", 0.2302], ["O", "6g", 0.0828, 0.2254, 0.2368], ["O", "6g", 0.1555, 0.6801, 0.6917]], "relaxed_in": "r²SCAN+rVV10", "starting_structure": "a measured one from the Crystallography Open Database", "before_relaxation": {"space_group": "P321", "cell": {"a": 8.108, "c": 4.985}, "sites": [["Ca", "3e", 0.4241, 0, 0], ["Ga", "3f", 0.7457, 0, 0.5], ["Ta", "1a", 0, 0, 0], ["Si", "2d", "1/3", "2/3", 0.5502], ["O", "2d", "1/3", "2/3", 0.2305], ["O", "6g", 0.0849, 0.225, 0.2367], ["O", "6g", 0.1572, 0.6806, 0.6871]]}}, "measured": ["Measured at an unlisted temperature: a = 8.108 Å and c = 4.985 Å (Zeitschrift für Kristallographie - New Crystal Structures 218, 389, 2003; COD 8100499). The relaxed volume is 1.4% smaller. In the measured cell, the relaxed fractional coordinates put every atom within 0.03 Å of its measured place."], "notes_on_the_results": {"notes": ["Relaxed Ca₃Ga₃TaSi₂O₁₄: space group P321, 23 atoms in the primitive cell, 12.17 Å³ per atom, 4.69 g/cm³", "Neighbours: Ca has 8 O (4 at 2.34 to 2.36 and 4 at 2.66 to 2.85 Å). Ga has 4 O (2 at 1.83 and 2 at 1.85 Å) [GaO₄ tetrahedron, angles 103 to 128°]. Ta has 6 O at 1.98 Å [TaO₆ octahedron, angles 83 to 102°]. Si has 4 O (1 at 1.60 and 3 at 1.65 Å) [SiO₄ tetrahedron, angles 103 to 115°]. O1 has 1 Si at 1.60 Å and 3 Ca at 2.66 Å. O2 has 1 Ga at 1.83 Å, 1 Ta at 1.98 Å (Ga–O–Ta 115°) and 1 Ca at 2.34 Å. O3 has 1 Si at 1.65 Å, 1 Ga at 1.85 Å (Si–O–Ga 123°) and 2 Ca at 2.36 and 2.85 Å. The shortest Ga–Si distance is 3.07 Å, Ga–Ta 3.22 Å, Ca–Si 3.28 Å, Ca–Ta 3.42 Å, Ga–Ga 3.55 Å and Ca–Ga 3.59 Å.", "Formation energy: −2.955 eV per atom, from fcc Ca (space group Fm-3m), α-Ga (space group Cmce), bcc Ta (space group Im-3m), Si (space group Fd-3m) and O₂ molecules.", "Magnetism: no moments survive from a start with parallel spins.", "Band gap (r²SCAN+rVV10): 4.77 eV, indirect, from a point near k = (0, 0, 0.33) to Γ. The least direct gap is 4.85 eV, at Γ. Here k is in the reciprocal axes of the conventional cell.", "Band gap in r²SCAN+rVV10, with spin–orbit coupling: 4.75 eV, against 4.77 eV without it. With it the least direct gap is 4.83 eV.", "In r²SCAN+rVV10 the coupling raises the formation energy by 0.001 eV per atom, to −2.954."]}, "run_times": {"this_calculation": ["The learned potential PET-MAD, first guess at the structure, which DFT may not use (23 atoms): 10 s on 4 vCPUs (AMD EPYC).", "r²SCAN+rVV10 single point, 2 runs (23 atoms, 36 k-points): 39 s and 2.2 min (spin-polarised) on 4 vCPUs (Intel Xeon).", "r²SCAN+rVV10 single point (23 atoms, 180 k-points): 9 s on 16 vCPUs (AMD EPYC).", "r²SCAN+rVV10 relaxation (23 atoms, 36 k-points, 5 steps): 26 s on 16 vCPUs (AMD EPYC).", "r²SCAN+rVV10 single point with band energies (23 atoms, 36 k-points, bands at 55 k-points): 22 s on 16 vCPUs (Intel Xeon).", "r²SCAN+rVV10 single point with band energies (23 atoms, 36 k-points, bands at 9 k-points): 33 s on 4 vCPUs (Intel Xeon).", "r²SCAN+rVV10+SOC single point with band energies (23 atoms, 36 k-points, bands at 9 k-points): 38 s on 16 vCPUs (AMD EPYC).", "Together these used 40 vCPU-minutes."]}}